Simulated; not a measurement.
{"formula": "PtSe2", "space_group": "R-3m", "property": "orbital make-up of the electronic states", "method": {"name": "r²SCAN+rVV10, with Löwdin's projections of the states", "program": "our DFT code", "known_error": "In our tests on 61 crystals, our DFT code and VASP agreed within 0.05 eV on a centre and 1 point on a share nine times in ten, but another choice of orbitals often changes a share by 10 to 60% of itself, and typically moves a centre by 0.1 eV, or by 0.3 for an early metal's d and 0.7 for a metal's p."}, "notes": ["Our DFT code projects the states on free atoms' orbitals, made orthogonal by Löwdin's method, and our own script averages over energy, so counts and shares are approximate.", "A shell's centre is the mean energy of the middle 80% of its filled states, over all its element's atoms, and its marks are the means around their 10% and 90% points. Its count includes its share of the bonds, so a formally empty shell has one too.", "Energies are from the valence-band top, and states are counted down to −12 eV, or −17 for Se 4p. A shell may have gaps between its marks, so its centre is a mean and needn't be a level. Weight in a distant band can pull a mark far out, and the centre too.", "The shares of the highest filled and the lowest empty state are means over any states that are degenerate with them. Those within 0.3 eV can differ, since a flatter band nearby can outweigh that state.", "The rest of the states lies in shells that aren't named, such as most elements' outer s, or in no orbital, as between the atoms. Most metals' empty p shells aren't projected on, so their neighbours' counts and shares take in part of that weight.", "These states are calculated without spin–orbit coupling, which would split Pt 5d and Se 4p."], "caution": "The crystal's structure or ground state is in some doubt; see the notes after the results.", "structure": {"cell": {"a": 3.692, "c": 17.276}, "sites": [["Pt", "3a", 0, 0, 0], ["Se", "6c", 0, 0, 0.2568]], "relaxed_in": "r²SCAN+rVV10", "starting_structure": "a calculated one from the Open Quantum Materials Database"}, "values": {"filled_shells": {"Pt 5d": {"electrons_per_atom": 8.4, "centre_eV": -4.13, "lower_mark_eV": -6.0, "upper_mark_eV": -1.9}, "Se 4p": {"electrons_per_atom": 4.3, "centre_eV": -3.47, "lower_mark_eV": -6.2, "upper_mark_eV": -0.9}}, "shares_within_0.3_eV_of_the_valence_band_top_percent": {"Se 4p": 92, "Pt 5d": 7, "the rest": 2}, "shares_within_0.3_eV_of_the_conduction_band_bottom_percent": {"Se 4p": 57, "Pt 5d": 34, "the rest": 9}, "shares_of_the_highest_filled_state_percent": {"Se 4p": 99, "the rest": 1}, "shares_of_the_lowest_empty_state_percent": {"Se 4p": 57, "Pt 5d": 35, "the rest": 8}}, "ground_state": {"method": "r²SCAN+rVV10", "program": "our DFT code", "energy_above_hull_meV_per_atom": 10, "magnetic_order": "none"}, "notes_on_the_results": {"notes": ["The remaining notes are on the crystal's structure and ground state.", "The crystal lies 10 meV per atom above another structure of this formula, a measured one (COD 1539198) in space group P-3m1.", "In r²SCAN+rVV10, a gap as narrow as this crystal's is often half the real one, or less."]}, "run_times": {"this_property": ["Our DFT code, r²SCAN+rVV10 single point with density of states (3 atoms, 9×9×9 k-mesh, 18×18×18 k-mesh for the density of states): 19 s on 4 vCPUs (AMD EPYC)."]}}